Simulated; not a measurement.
{"formula": "Tl5Cd3Cl12", "space_group": "P-62m", "property": "relaxed structure and formation energy", "method": {"name": "r²SCAN+rVV10", "program": "our DFT code"}, "notes": ["A learned potential took the relaxation's first steps, and DFT finished it. No distortion of lower symmetry was looked for, except any that an order of spins or orbitals brings, so the crystal may be unstable against one.", "The values with spin–orbit coupling rest on a further run, with no atom moved. All the others leave it out. In our tests on six compounds, our DFT code and VASP differed by 0.01 eV per atom on average in the coupling's effect on the formation energy.", "The hull is built from a list of measured and predicted phases of these elements, in the same method. Most of those were relaxed by a learned potential and then loosely by DFT, which in a few left the potential's cell as it was.", "Without spin–orbit coupling, which lowers free atoms of Tl, Pb, Bi and Po, the cohesive energy is too high.", "The states at the Fermi level are averaged over about 0.1 eV.", "A label such as Tl1 counts that element's sites, in the structure's order.", "The formation energy is relative to hcp Tl, hcp Cd and Cl₂ molecules.", "Our list of phases has no other structure of this formula, so none was compared."], "caution": "Some of these results are doubtful; see the notes after them.", "structure": {"cell": {"a": 12.552, "c": 3.96}, "sites": [["Tl", "2c", "1/3", "2/3", 0], ["Tl", "3f", 0.283, 0, 0], ["Cd", "3g", 0.6692, 0, 0.5], ["Cl", "3f", 0.5316, 0, 0], ["Cl", "3f", 0.8131, 0, 0], ["Cl", "6k", 0.2057, 0.4484, 0.5]], "relaxed_in": "r²SCAN+rVV10", "before_relaxation": {"source": "a calculated one from the Alexandria database", "space_group": "P-62m", "cell": {"a": 12.8, "c": 4.083}, "sites": [["Tl", "2c", "1/3", "2/3", 0], ["Tl", "3f", 0.2836, 0, 0], ["Cd", "3g", 0.6697, 0, 0.5], ["Cl", "3f", 0.5348, 0, 0], ["Cl", "3f", 0.8115, 0, 0], ["Cl", "6k", 0.2047, 0.4449, 0.5]]}}, "values": {"formation_energy_eV_per_atom": -1.275, "energy_above_hull_meV_per_atom": 46, "cohesive_energy_eV_per_atom": 2.85, "band_gap_eV": 0.0, "states_at_fermi_level_per_eV_per_atom": 0.26, "unenhanced_sommerfeld_coefficient_mJ_per_K2_per_mol_of_atoms": 0.6, "density_g_per_cm3": 5.48, "volume_Å3_per_atom": 27.02, "magnetic_order": "none", "formation_energy_with_spin_orbit_eV_per_atom": -1.231, "band_gap_with_spin_orbit_eV": 0.0, "states_at_fermi_level_with_spin_orbit_per_eV_per_atom": 0.25, "dimensions_of_bonding": 3, "is_polar": false, "nearest_neighbours_Å": {"Cd–Cl": 2.63, "Tl–Cl": 3.09}, "neighbours": {"Tl1": "9 Cl (6 at 3.10 and 3 at 3.65 Å)", "Tl2": "7 Cl (4 at 3.09, 1 at 3.12 and 2 at 3.13 Å)", "Cd": "6 Cl (2 at 2.63, 2 at 2.64 and 2 at 2.68 Å) [CdCl₆ octahedron, angles 83 to 98°]", "Cl1": "2 Cd at 2.63 Å (98° apart) and 3 Tl (1 at 3.12 and 2 at 3.65 Å)", "Cl2": "2 Cd at 2.68 Å (95° apart) and 2 Tl at 3.13 Å", "Cl3": "1 Cd at 2.64 Å and 4 Tl (2 at 3.09 and 2 at 3.10 Å)"}, "shortest_distances_of_other_pairs_Å": {"Tl–Tl": 3.96, "Cd–Cd": 3.96}, "lowest_mixture_of_other_formulas": [{"formula": "TlCdCl3", "space_group": "Pnma", "share_of_atoms": 0.75, "formation_energy_eV_per_atom": -1.38, "structure_is_from": "the Materials Project"}, {"formula": "Tl2Cl3", "space_group": "Pnma", "share_of_atoms": 0.25, "formation_energy_eV_per_atom": -1.147, "structure_is_from": "the Materials Project"}], "energy_above_that_mixture_meV_per_atom": 46}, "notes_on_the_results": {"notes": ["Through its 9 Cl, Tl1 shares faces with 5 Tl, edges with 6 Cd, and corners with 9 Tl. Through its 7 Cl, Tl2 shares faces with 2 Tl, edges with 2 Tl and 4 Cd, and corners with 6 Tl and 2 Cd. Through its 6 Cl, Cd shares edges with 8 Tl and 2 Cd, and corners with 2 Tl.", "No lower state came from starting with parallel spins.", "In our runs, under 1% of the halogen-rich crystals that began from a measured structure were metals without moments. So the real crystal may distort, split its valences or take moments, and have a gap, though HSE06 seldom opened one in such a metal's own structure."], "on_the_method": {"known_error": "On compounds with a large volume per atom in our tests, it missed measured formation enthalpies by 0.06 eV per atom and volumes by 1.7% on average. Its competing phases and elements may have used any of our builds. Put on one zero, their energies agreed within 0.13 meV per atom in nine of ten, but about one magnetic run in fifty ended in another state."}}, "run_times": {"relaxation_and_ground_state": ["The learned potential PET-MAD, first guess at the structure, which DFT may not use (20 atoms): 9 s on 4 vCPUs (AMD EPYC).", "Our DFT code, r²SCAN+rVV10 single point, 2 runs (20 atoms): 40 s (72 k-points, light settings) and 51 s (24 k-points, spin-polarised) on 4 vCPUs (Intel Xeon).", "Our DFT code, r²SCAN+rVV10 single point, 2 runs (20 atoms, 72 k-points, spin-polarised, light settings): 16 to 27 s each on 16 vCPUs.", "Our DFT code, r²SCAN+rVV10 relaxation, 2 runs (20 atoms): 15 s (208 k-points, 4 steps) and 38 s (81 k-points, 6 steps) on 16 vCPUs.", "Our DFT code, r²SCAN+rVV10 single point with band energies (20 atoms, 160 k-points, bands at 76 k-points): 54 s on 16 vCPUs (Intel Xeon).", "Our DFT code, r²SCAN+rVV10 single point with density of states (20 atoms, 72 k-points, 576-point k-mesh for the density of states): 32 s on 16 vCPUs (Intel Xeon).", "Our DFT code, r²SCAN+rVV10+SOC single point with density of states (20 atoms, 72 k-points, 576-point k-mesh for the density of states): 2.5 min on 16 vCPUs (Intel Xeon).", "Together these used 95 vCPU-minutes."]}}